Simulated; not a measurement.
{"formula": "ScNpO4", "space_group": "Cmmm", "property": "Mössbauer parameters", "of": {"nucleus": "237Np"}, "method": {"name": "r²SCAN", "program": "dft", "known_error": "In our tests its isomer shifts missed 6 measured ones by 6 mm/s on average, of a range of 92."}, "notes": ["The parameters are for atoms at rest. They are calculated with harder PAW data than usual. Velocities are for the γ ray of 59.54 keV. They are calculated without the U, on the structure and in the magnetic order that r²SCAN+U gave. The coupling is eQVzz, for the ground level's tabulated quadrupole moment Q of +3886 mb (Stone, IAEA, INDC(NDS)-0833, 2021).", "The isomer shift is against NpAl₂, from the density at the nucleus by a straight line that is fitted to the measured shifts of 6 sites. So few sites, of which only one is in a metal, make the known error itself unsure. The one of Np(VI) was missed by 16 mm/s when it was left out of the fit. We haven't compared this nucleus's calculated couplings with measured ones.", "Spin–orbit coupling is left out, which can move the gradients at and beside Np. In our tests it moved some heavy elements' by next to nothing, and Bi's in Bi₂Se₃ by over half.", "The gradients are those of the magnetic state, whose order, uneven filling of the orbitals or slight distortion can give a site a gradient or an asymmetry that the structure's symmetry forbids.", "The remaining notes are on the crystal's structure and ground state.", "The ground state's moments on neptunium are the spins alone, without the orbital moments that spin–orbit coupling brings. The real moments on neptunium, and their order, may be quite different, or they may vanish.", "With spin–orbit coupling a gap in r²SCAN+U is usually too narrow, so it needn't be nearer the real one than the gap without.", "r²SCAN+U can choose the wrong magnetic order, or give one to a crystal that really has none."], "caution": "The crystal's structure or ground state is in some doubt; see the notes after the results.", "values": {"sites": {"Np": {"isomer_shift_mm_per_s": -36, "quadrupole_coupling_mm_per_s": null}}}, "structure": {"cell": {"a": 6.746, "b": 6.852, "c": 3.455}, "sites": [["Sc", "2a", 0, 0, 0], ["Np", "2c", 0.5, 0, 0.5], ["O", "4h", 0.1942, 0, 0.5], ["O", "4i", 0, 0.3036, 0]], "relaxed_in": "r²SCAN+U (U = 1 eV on Np)", "starting_structure": "a calculated one from the Alexandria database"}, "ground_state": {"method": "r²SCAN+U", "program": "dft", "energy_above_hull_meV_per_atom": 48, "magnetic_order": "antiferromagnetic"}, "notes_on_the_results": {"notes": ["At Np the calculation gives a quadrupole coupling eQVzz of −91.80 mm/s, from Vzz = −46.9 along c and η = 0.69, with Vzz in 10²¹ V/m².", "No quadrupole coupling is given as a value, since the f shell may be partly filled, and this calculation can't be relied on for which of its orbitals are filled.", "No hyperfine field is given, since at Np it usually comes mostly from the 5f electrons' orbital moment, which needs spin–orbit coupling.", "The remaining notes are on the crystal's structure and ground state.", "Another structure of this formula, one built by analogy with a form of ScPaO₄, in space group Fddd, lies 12 meV per atom below the crystal.", "An order of the f orbitals strains the crystal by up to 1.1% and shifts atoms by up to 0.04 Å, which is averaged out in the structure that is given.", "The electrons with a U may settle in several states, and this is the lowest that a search found in this cell. An order of f orbitals can distort a crystal far more here than it really does."]}, "run_times": {"this_property": ["r²SCAN single point (12 atoms, 60 k-points, spin-polarised): 86 s on 4 vCPUs (Intel Xeon).", "r²SCAN single point (12 atoms, 224 k-points, spin-polarised): 25 s on 16 vCPUs (AMD EPYC).", "r²SCAN single point with electric field gradients (12 atoms, 224 k-points, spin-polarised, 800 eV cutoff): 53 s on 16 vCPUs (AMD EPYC).", "Together these used 27 vCPU-minutes."]}}